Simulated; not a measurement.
{"formula": "Cu3SbSe4", "space_group": "I-42m", "property": "surface energy and work function", "of": {"face": "(1 0 2)", "termination": "Se, with Cu3SbSe2 at 0.13 Å beneath it as cut"}, "method": {"name": "r²SCAN on a slab", "program": "dft", "known_error": "In our r²SCAN tests, work functions were 0.2 eV too low on average and up to 0.7 (37 faces of 16 crystals), and five elements' mean surface energies within 21% of measurement; compounds' are untested."}, "notes": ["The surface stress is rough: in our test on one face of a metal, it went from 0.8 to 1.9 N/m with the mesh and the thickness.", "The cut breaks 6.6 Cu–Se (2.40 to 2.41 Å) and 2.2 Sb–Se (2.61 Å) bonds per nm², for the two new faces together.", "The slab is bare and stoichiometric. A learned potential (PET-OMat) chose its cut and starting positions, from which r²SCAN relaxed it. A reconstruction may have been missed, and no other thickness was tried.", "The values leave out spin–orbit coupling.", "The remaining notes are on the crystal's structure and ground state.", "r²SCAN puts Cu's and Ag's filled d levels too high, so such a compound's gap is typically 0.6 to 1.1 eV too narrow, and can close."], "caution": "Some of these results are doubtful; see the notes after them.", "values": {"surface_energy_J_per_m2": 0.29, "work_function_eV": 5.26, "tensile_surface_stress_averaged_over_directions_N_per_m": 0.5, "outer_atoms_move_out_from_slab_middle_A": {"Se": -0.14}}, "structure": {"cell": {"a": 5.664, "c": 11.286}, "sites": [["Cu", "2a", 0, 0, 0], ["Cu", "4d", 0, 0.5, 0.25], ["Sb", "2b", 0, 0, 0.5], ["Se", "8i", 0.2343, 0.2343, 0.1337]], "relaxed_in": "r²SCAN", "starting_structure": "a measured one from the Crystallography Open Database", "slab": {"atoms": 48, "thickness_A": 12.0, "surface_cell": {"a": 5.66, "b": 15.99, "gamma": 90.0}}}, "ground_state": {"method": "r²SCAN", "program": "dft", "energy_above_hull_meV_per_atom": 0, "magnetic_order": "none"}, "notes_on_the_results": {"notes": ["The atoms of so soft a crystal can stay where the learned potential left them, with forces under the limit, so the outer atoms' moves are unsure.", "The remaining notes are on the crystal's structure and ground state.", "Learned potentials relaxed some other structures of this formula and put them higher, and DFT didn't calculate them, so one may still be lower."]}, "run_times": {"this_property": ["The learned potential PET-OMat, first guess at the structure, which DFT may not use (8 atoms): 11 s on 4 vCPUs (Intel Xeon).", "The learned potential PET-OMat, screening and relaxations of candidate slabs, 3 runs (at most 112 atoms): from 61 s (1 face) to 5.4 min (12 faces) on 16 vCPUs (AMD EPYC), summing to 7.6 min.", "r²SCAN relaxation in a fixed cell, 4 runs (cell with vacuum): from 5.1 min (24 atoms, 49 k-points, 5 steps) to 61 min (48 atoms, 18 k-points, 14 steps) on 16 vCPUs (AMD EPYC), summing to 87 min.", "r²SCAN single point, 6 runs: from 60 s (24 atoms, 64 k-points, cell with vacuum) to 17 min (48 atoms, 40 k-points, cell with vacuum) on 16 vCPUs, summing to 34 min.", "r²SCAN single point, 2 runs (8 atoms): 3.2 min (1,200 k-points) and 3.2 min (1,088 k-points) on 4 vCPUs (Intel Xeon).", "Together these used 35 vCPU-hours.", "These runs were for 4 cuts of its faces together."]}}